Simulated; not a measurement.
{"formula": "CeAsOSe2", "space_group": "P2_1/m", "property": "magnetic ground state among collinear orders", "method": {"name": "r²SCAN", "program": "dft", "known_error": "On compounds of Ce, Yb and the actinides in our tests, it told rightly whether a magnet has a net moment or is an antiferromagnet in 29 of 41, and gave moments to 30 of 43 that have no magnetic order. Its competing phases and elements may have used any of our builds. Put on one zero, their energies agreed within 0.13 meV per atom in nine of ten, but about one magnetic run in fifty ended in another state."}, "notes": ["The moments are spins alone, and a site's is that within a sphere whose radius is about 0.4 of its atom's shortest bond.", "The polarisation is averaged over about 0.1 eV.", "r²SCAN leaves the 4f electron of trivalent Ce at the Fermi level, which can make an insulator a metal. A partly filled 4f shell has several states in r²SCAN, and a calculation can end in one that is up to 0.1 eV per atom above the lowest.", "r²SCAN can give a metal moments that are too large, or that the real one lacks, and can choose the wrong order.", "The moment on Ce is the spin alone, without the orbital moment, which opposes the spin and is usually larger."], "caution": "Some of these results are doubtful; see the notes after them.", "structure": {"cell": {"a": 4.047, "b": 3.959, "c": 13.899, "beta": 91.58}, "sites": [["Ce", "2e", 0.2434, 0.25, 0.4105], ["As", "2e", 0.3168, 0.25, 0.8671], ["O", "2e", 0.7505, 0.25, 0.499], ["Se", "2e", 0.2662, 0.25, 0.6937], ["Se", "2e", 0.3033, 0.25, 0.1137]], "relaxed_in": "r²SCAN", "starting_structure": "a calculated one, made by putting other elements into a structure from the Materials Project or the Crystallography Open Database and relaxing it with the learned potential PET-OMat"}, "values": {"magnetic_order": "ferromagnetic", "kind_of_order_is_decided_in_this_method": false, "net_moment_μB_per_formula_unit": 0.82, "magnetisation_T": 0.086, "site_moments_μB": {"Ce": 0.77}, "spin_polarisation_at_fermi_level_percent": 89, "list_of_orders_from_another_structure_or_filling": [{"order": "spins opposed in half of the Ce–Ce pairs at 3.77 Å, half at 4.00 Å and half at 11.75 Å", "energy_meV_per_magnetic_atom": -119}, {"order": "spins opposed in half of the Ce–Ce pairs at 3.77 Å, all at 4.00 Å and half at 11.75 Å", "energy_meV_per_magnetic_atom": -52}, {"order": "parallel spins", "energy_meV_per_magnetic_atom": 0}, {"order": "spins opposed in none of the Ce–Ce pairs at 3.77 Å, none at 4.00 Å and all at 11.75 Å", "energy_meV_per_magnetic_atom": 0.8}, {"order": "spins opposed in all of the Ce–Ce pairs at 3.77 Å, none at 4.00 Å and all at 11.75 Å", "energy_meV_per_magnetic_atom": 10.9}]}, "ground_state": {"method": "r²SCAN", "program": "dft", "energy_above_hull_meV_per_atom": 15}, "notes_on_the_results": {"notes": ["By their coarse meshes of k-points, the list's energies can be several meV off.", "The runs in the list of orders had another structure, spin state or filling of the orbitals than the ground state, so their energies don't measure the coupling of its spins.", "The crystal's relaxation began in space group P4/nmm with 10 atoms in the primitive cell, and didn't keep that symmetry.", "The magnetic order is undecided, since the lowest states are too close to rank with confidence. One of them has opposed spins and no net moment, and the values are for another.", "This is the lowest state found from 16 collinear starts. The list's distances and energies, per Ce, are from rougher runs with fewer k-points, on one structure from earlier in the search, far from the final one. With the two compared states relaxed and with the full k-points, the best other state lies 1.7 meV per Ce higher.", "Parallel spins gain 227 meV per Ce on leaving the crystal's symmetry, under which the electrons share a degenerate level's orbitals equally. That comes from filling some of those orbitals rather than others, together with the distortion, and mostly from the filling if the atoms hardly move.", "Spin–orbit coupling, which the search of orders leaves out, splits an f shell's levels by itself, so the real crystal may gain nothing by distorting."]}}